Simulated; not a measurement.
{"material": "amorphous Sr₀.₉Lu₀.₁O₁.₀₅ on 4H-SiC", "family": "amorphous insulators on GaN and silicon carbide", "design": {"channel": "4H-SiC", "host": "Sr", "guest": "Lu", "share": 0.1, "nitrogen": 0}, "what": "one cell of amorphous Sr₀.₉Lu₀.₁O₁.₀₅", "formula": "Lu4Sr40O46", "method": "Quenched from the melt with the learned potential PET-MAD, which also gave the vibrations, and relaxed with its cell in r²SCAN (our DFT code). The gap with vibrations is from one snapshot, so its difference from the gap at rest is noisy. A gap is at Γ. It passes over one filled level for every 20 anions, and up to as many empty ones that are spread over fewer than ten atoms. Our DFT code is version 0.2.0, and VASP is version 6.6.1, in our patched build r10. PET-MAD gives forces in two ways, as the gradient of its energy and by a quicker direct prediction, which needn't agree with it. This cell was quenched with the gradient, and the glasses in the method's own check against measurements with the direct forces. The optical permittivity is from r²SCAN in VASP.", "check_against_measurements": {"summary": "Barriers for holes were compared with 18 photoemission values from three groups, mostly of simple oxides on GaN. A change of insulator within one group's values was 0.63 eV off, against 1.03 eV for predicting no change, but among the metal oxides alone it was hardly better than predicting no change. Barriers for electrons failed the same check (1.6 eV off, no better than no change), and oxynitrides, the interface's own dipole and the other properties are unchecked.", "properties": {"barrier for holes": {"bar": "missed, with an error in a change of 0.63 eV, where 0.5 was allowed and predicting no change gives 1.03", "least_change_taken_as_resolved": "0.65 eV"}}, "failed": {"barrier for electrons": "an error in a change of 1.63 eV, against a bar of 0.50 and 1.60 for predicting no change"}}, "known_limit": "Against 12 measured cases on GaN and SiC, ten of this method's conduction edges were within about 0.8 eV, as often high as low. MgO's was about 3 eV too low, and that of an oxide of Al and Ti 1.5 eV too high. So a change in the barrier for electrons between insulators was no better than predicting none.", "caveats": ["By our own rule, a cell is partly crystallised if its cations' strongest Bragg peak is over half a perfect crystal's. Glassy ones have 0.15 to 0.4 of it, and some lie between.", "The hybrid's gaps of these glasses can miss those of real films by about 2 eV either way. Silica's is 9.9 eV against a measured 8.9 (Afanas'ev and Stesmans, 2000), and MgO's barriers on GaN are 2.3 eV for holes and 0.1 for electrons, against a measured 1.2 and 2.8 (Supardan and colleagues, 2019)."], "quench_ps": 14.1, "partly_crystallised": false, "density_g_cm3": 4.791, "optical_permittivity_zz": 3.394, "gap_ev": {"r2scan": 2.545, "hse06": 3.498, "dielectric_dependent_pbe0": 4.594, "dielectric_dependent_pbe0_with_vibrations": 4.598}, "cations": {"Lu": {"anions_around": 5.0, "median_bond_angstrom": 2.213}, "Sr": {"anions_around": 5.2, "median_bond_angstrom": 2.514}}, "largest_force_left_ev_angstrom": 0.024, "structure_from_learned_potential": {"lattice_angstrom": [[11.957, 0.0, 0.0], [0.0, 11.957, 0.0], [0.0, 0.0, 11.957]], "sites_fractional": [["O", 0.1765, 0.4505, 0.2752], ["O", 0.3348, 0.8447, 0.8275], ["Sr", 0.0181, 0.4694, 0.8841], ["Sr", 0.0682, 0.4625, 0.5825], ["O", 0.5917, 0.9019, 0.8265], ["Sr", 0.2188, 0.6798, 0.8998], ["Sr", 0.5647, 0.9065, 0.5671], ["Sr", 0.2856, 0.7205, 0.6251], ["Sr", 0.2639, 0.3007, 0.377], ["Sr", 0.787, 0.775, 0.8858], ["O", 0.8392, 0.0007, 0.9274], ["Sr", 0.7584, 0.2703, 0.1527], ["O", 0.1318, 0.5926, 0.7369], ["Sr", 0.6547, 0.9782, 0.0131], ["Sr", 0.3311, 0.8865, 0.0271], ["Sr", 0.2349, 0.1285, 0.1398], ["O", 0.3944, 0.358, 0.8706], ["O", 0.8471, 0.8518, 0.3516], ["O", 0.0883, 0.8119, 0.5915], ["Sr", 0.7964, 0.4971, 0.4136], ["Sr", 0.9593, 0.1854, 0.9931], ["O", 0.9105, 0.1343, 0.1911], ["O", 0.3772, 0.6109, 0.7889], ["O", 0.6497, 0.4386, 0.5926], ["O", 0.8735, 0.5958, 0.8191], ["Sr", 0.0724, 0.7084, 0.1454], ["O", 0.5358, 0.7123, 0.622], ["O", 0.6408, 0.5929, 0.3327], ["O", 0.0338, 0.0127, 0.4179], ["Lu", 0.9872, 0.7056, 0.7091], ["O", 0.3741, 0.0796, 0.9853], ["O", 0.6258, 0.6381, 0.863], ["O", 0.2652, 0.1247, 0.6934], ["O", 0.075, 0.0681, 0.8621], ["Sr", 0.7434, 0.0896, 0.7648], ["Sr", 0.4982, 0.7026, 0.2148], ["O", 0.0566, 0.8059, 0.8475], ["O", 0.9109, 0.8121, 0.0757], ["O", 0.108, 0.3428, 0.7539], ["Sr", 0.4325, 0.0271, 0.7948], ["Sr", 0.477, 0.1326, 0.2836], ["O", 0.6695, 0.2552, 0.8654], ["O", 0.7685, 0.3125, 0.3461], ["Sr", 0.5065, 0.5471, 0.4968], ["Sr", 0.478, 0.5369, 0.9543], ["Sr", 0.7134, 0.9886, 0.2786], ["O", 0.9193, 0.5936, 0.5603], ["O", 0.3831, 0.2847, 0.1795], ["Sr", 0.0645, 0.1808, 0.6501], ["Lu", 0.2464, 0.5819, 0.3577], ["Sr", 0.7327, 0.6158, 0.6675], ["O", 0.6227, 0.1265, 0.1426], ["Sr", 0.6651, 0.2246, 0.5013], ["Sr", 0.2842, 0.4509, 0.7227], ["Sr", 0.2114, 0.9256, 0.4216], ["O", 0.2896, 0.0933, 0.3373], ["O", 0.934, 0.5934, 0.2706], ["Sr", 0.1775, 0.9404, 0.7336], ["O", 0.3599, 0.9124, 0.5695], ["Sr", 0.7376, 0.4468, 0.9192], ["Sr", 0.0069, 0.4292, 0.1727], ["Sr", 0.5062, 0.2446, 0.0123], ["Sr", 0.9849, 0.9568, 0.2327], ["Lu", 0.5009, 0.7444, 0.792], ["Sr", 0.897, 0.9373, 0.5417], ["Sr", 0.7811, 0.716, 0.2124], ["O", 0.1178, 0.5543, 0.0339], ["O", 0.5942, 0.0391, 0.4213], ["Sr", 0.9425, 0.1929, 0.3957], ["Sr", 0.2687, 0.4293, 0.0985], ["O", 0.6033, 0.4232, 0.0743], ["Sr", 0.3888, 0.1164, 0.5374], ["O", 0.6266, 0.8471, 0.1597], ["O", 0.4047, 0.5543, 0.307], ["O", 0.8867, 0.371, 0.0185], ["O", 0.5568, 0.123, 0.6627], ["Lu", 0.0037, 0.9268, 0.9574], ["Sr", 0.2277, 0.2153, 0.873], ["O", 0.174, 0.7404, 0.3292], ["O", 0.1378, 0.9272, 0.0886], ["O", 0.2743, 0.5377, 0.5256], ["Sr", 0.989, 0.7206, 0.4222], ["O", 0.1366, 0.2787, 0.0522], ["O", 0.832, 0.8063, 0.6874], ["Sr", 0.5471, 0.3157, 0.7278], ["Sr", 0.5396, 0.4108, 0.2661], ["O", 0.3758, 0.6848, 0.0523], ["O", 0.851, 0.1299, 0.5889], ["O", 0.0877, 0.2924, 0.4844], ["O", 0.4685, 0.2866, 0.4348]]}, "structure_after_r2scan": {"lattice_angstrom": [[11.93, -0.214, -0.016], [-0.214, 11.831, 0.148], [-0.016, 0.148, 12.14]], "sites_fractional": [["O", 0.1669, 0.4461, 0.278], ["O", 0.3388, 0.8479, 0.8298], ["Sr", 0.0188, 0.4678, 0.8854], ["Sr", 0.0645, 0.4609, 0.5879], ["O", 0.5971, 0.908, 0.8245], ["Sr", 0.2201, 0.678, 0.8982], ["Sr", 0.5615, 0.9152, 0.5673], ["Sr", 0.2844, 0.7186, 0.6254], ["Sr", 0.2641, 0.3011, 0.3795], ["Sr", 0.789, 0.7742, 0.885], ["O", 0.8424, 0.0003, 0.9276], ["Sr", 0.758, 0.2727, 0.1587], ["O", 0.1314, 0.5929, 0.7358], ["Sr", 0.6575, 0.9843, 0.0118], ["Sr", 0.3306, 0.8859, 0.026], ["Sr", 0.2367, 0.13, 0.1418], ["O", 0.4025, 0.3556, 0.8628], ["O", 0.8448, 0.848, 0.349], ["O", 0.09, 0.8146, 0.5905], ["Sr", 0.7934, 0.4996, 0.4169], ["Sr", 0.9584, 0.1834, 0.9966], ["O", 0.9018, 0.1307, 0.1927], ["O", 0.3756, 0.6119, 0.7911], ["O", 0.6504, 0.4408, 0.587], ["O", 0.8723, 0.5902, 0.8178], ["Sr", 0.0733, 0.7111, 0.145], ["O", 0.534, 0.7151, 0.6194], ["O", 0.6364, 0.5908, 0.3297], ["O", 0.0319, 0.0103, 0.4117], ["Lu", 0.9881, 0.7054, 0.709], ["O", 0.3731, 0.0805, 0.986], ["O", 0.6253, 0.6389, 0.8576], ["O", 0.2717, 0.1301, 0.6982], ["O", 0.0767, 0.0685, 0.8578], ["Sr", 0.7448, 0.0822, 0.7629], ["Sr", 0.4939, 0.7025, 0.2118], ["O", 0.0585, 0.8037, 0.8477], ["O", 0.9112, 0.8087, 0.0751], ["O", 0.1062, 0.3412, 0.7596], ["Sr", 0.4384, 0.0329, 0.7986], ["Sr", 0.477, 0.135, 0.287], ["O", 0.6655, 0.2454, 0.8653], ["O", 0.7813, 0.3144, 0.3481], ["Sr", 0.5058, 0.5475, 0.4924], ["Sr", 0.4778, 0.5349, 0.952], ["Sr", 0.7146, 0.9893, 0.2755], ["O", 0.9187, 0.5952, 0.5614], ["O", 0.3822, 0.2873, 0.1773], ["Sr", 0.063, 0.1776, 0.6604], ["Lu", 0.2404, 0.5795, 0.3601], ["Sr", 0.7315, 0.618, 0.6678], ["O", 0.6193, 0.1273, 0.1443], ["Sr", 0.669, 0.2232, 0.4988], ["Sr", 0.2847, 0.4481, 0.7227], ["Sr", 0.2073, 0.9251, 0.4259], ["O", 0.2884, 0.0954, 0.34], ["O", 0.9326, 0.5959, 0.2721], ["Sr", 0.1829, 0.9403, 0.7334], ["O", 0.357, 0.9164, 0.5715], ["Sr", 0.7378, 0.4432, 0.9186], ["Sr", 0.9984, 0.4329, 0.174], ["Sr", 0.5059, 0.2454, 0.0137], ["Sr", 0.9834, 0.9563, 0.23], ["Lu", 0.503, 0.7468, 0.7877], ["Sr", 0.8952, 0.9336, 0.538], ["Sr", 0.7786, 0.7142, 0.2109], ["O", 0.1136, 0.5553, 0.0367], ["O", 0.5985, 0.0414, 0.4172], ["Sr", 0.949, 0.1932, 0.3985], ["Sr", 0.2642, 0.4372, 0.107], ["O", 0.6069, 0.4248, 0.0733], ["Sr", 0.3855, 0.1207, 0.5399], ["O", 0.6268, 0.848, 0.1572], ["O", 0.3967, 0.5504, 0.3066], ["O", 0.8851, 0.3673, 0.0186], ["O", 0.559, 0.122, 0.6551], ["Lu", 0.0073, 0.9252, 0.9549], ["Sr", 0.2299, 0.2137, 0.8775], ["O", 0.1758, 0.7416, 0.3285], ["O", 0.1384, 0.9299, 0.0863], ["O", 0.2723, 0.5369, 0.5266], ["Sr", 0.9892, 0.7222, 0.4207], ["O", 0.1376, 0.2775, 0.0515], ["O", 0.8351, 0.8062, 0.6896], ["Sr", 0.5508, 0.3133, 0.7248], ["Sr", 0.5355, 0.4142, 0.2622], ["O", 0.3731, 0.6761, 0.0525], ["O", 0.8538, 0.126, 0.5866], ["O", 0.096, 0.29, 0.4952], ["O", 0.4722, 0.2887, 0.4297]]}, "run_times": ["r²SCAN and HSE06 on the channel's crystal in our DFT code (8 atoms): 8 s on 16 vCPUs (Intel Xeon).", "melt and quench of the insulator on the channel with PET-MAD, 10 runs (270 atoms): 503 to 1,944 s each on 16 vCPUs (AMD EPYC, Intel Xeon).", "r²SCAN relaxation of the stack in our DFT code, 10 runs (366 atoms): 303 to 903 s each on 16 vCPUs (Intel Xeon).", "melt, quench and vibrations of the glass with PET-MAD, on its energy's gradient, 6 runs (90 atoms): 2,316 to 3,714 s each on 4 vCPUs (AMD EPYC).", "r²SCAN relaxation of the glass in our DFT code, 6 runs (90 atoms): 124 to 585 s each on 16 vCPUs (AMD EPYC, Intel Xeon).", "levels of the glass in our DFT code, once with HSE06 and twice with dielectric-dependent PBE0, 6 runs (90 atoms): 241 to 512 s each on 16 vCPUs (AMD EPYC, Intel Xeon)."]}